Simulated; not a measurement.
{"material": "amorphous SiO₂/largely crystalline HfO₂ with an oxide layer of 75% Na and 25% Sn", "family": "dipole layers between amorphous silica and largely crystalline hafnia", "design": {"dopant": "Sn", "codopant": "Na", "share": 75}, "added_cations_1e14_per_cm2": {"Na": 5.44, "Sn": 1.81}, "method": "Learned potentials made this structure. NEP89 quenched the two films, and PET-MAD relaxed them, and then, with every mass set to 25 u, melted the middle of the stack at 5000 K, held it at 3200 K for 4.5 ps, cooled it to 1400 K in 9 ps and then to 100 K, and relaxed it. r²SCAN at 500 eV (PAW, Γ point, dipole correction) then relaxed it for up to 12 steps, towards 0.12 eV/Å. Atoms tagged 0 stayed where the potentials put them, and those tagged 2 moved as one body. The undoped stacks' and crystalline oxides' values were calculated beforehand in the DFT code, with the same PAW files. A threshold shift is the vacuum step of a blank, which is the same stack with a layer of HfO₂, less this stack's.", "check_against_measurements": "This method missed its check: for six elements, differences between mean shifts were 0.32 V off, where 0.25 was allowed and predicting no change gives 0.44. That supports a large change's direction, and not its size. The other quantities are unchecked. No measured shift was compared for Na. No measured shift was compared for Sn.", "limits": "There is no silicon channel, gate metal or fixed charge, and the layer was put at the interface by hand. The potentials have no explicit long-range electrostatics. PET-MAD's energies favour large dipoles more than r²SCAN's do, so it probably exaggerates differences between layers. The slab's free faces can set its gap. The melt's height is fixed by an assumed volume for each oxide, which the added thickness mostly repeats.", "note": "This is one small glass. Its step scatters from glass to glass by 0.6 to 1.2 V, depending on the layer, so only the mean of many is a prediction. A state's shares are as the DFT code divides it among the atoms, and another division would give other shares.", "zero_of_the_shifts": "The blank only adds HfO₂ to HfO₂, which should shift nothing, yet its vacuum step lies 0.26 ± 0.05 V from that of the stack with no layer, for an unknown cause. So the zero of these shifts is unsure by about that much, and those from the blank were mostly more negative than the measured ones.", "threshold_shift_of_all_cells_V": {"mean": -1.238, "standard_error": 0.077, "cells": 121, "mean_from_the_stack_with_no_layer": -0.966}, "r2SCAN": {"vacuum_step_hafnia_less_silica_eV": -0.5, "slab_gap_eV": 1.921, "highest_filled_state_shares": {"O": 0.94, "Si": 0.03, "Hf": 0.0, "Na": 0.02, "Sn": 0.0}, "lowest_empty_state_shares": {"O": 0.53, "Si": 0.03, "Hf": 0.04, "Na": 0.01, "Sn": 0.39}, "threshold_shift_V": -0.923, "largest_force_left_eV_per_angstrom": 0.434, "dopants": {"Na": {"effective_coordination_number": 3.61, "oxygen_bond_angstrom": 2.317, "share_of_its_oxygens_on_Si": 1.0, "share_of_its_oxygens_on_Hf": 0.33}, "Sn": {"effective_coordination_number": 3.96, "oxygen_bond_angstrom": 1.969, "share_of_its_oxygens_on_Si": 0.75, "share_of_its_oxygens_on_Hf": 0.25}}, "Si_O_Si_bridges": 39, "oxygens_on_one_Si": 18, "O_O_bonds": 0}, "structure_from_the_learned_potentials": {"cell_angstrom": [10.5, 10.5, 29.0], "elements": "O O Si O O O O O O Si Si O Si Si Si O O O Si O O O Si O O O Si Si O O Si O O O Si O Si O O Si O O O O O Si O Si O Si Si O O Si Si Si O O O O O Si O O O O Si Si O O O O Hf Hf O Hf O O Hf O Hf O O Hf Hf O Hf O Hf O O O O O O Hf O O O O O Hf O Hf O O Hf Hf O O Hf O O O O O O O O O Hf O O O O Hf O O Hf Hf Hf O O Hf O Hf Hf O O O O O Hf O O Na O O O O O Na Na Na Na Sn Na Sn O", "tags": "100001000111110101000100000111101001000111011101100111001001000100101010111212121111222121222211111122111121212122212122121122121111222222221122111111111111111", "positions_angstrom": [[5.492, 4.609, 10.422], [2.27, 1.735, 8.664], [4.449, 5.534, 6.467], [8.019, 7.15, 5.474], [8.524, 3.012, 6.698], [3.228, 5.578, 11.439], [5.318, 6.712, 5.726], [0.569, 9.319, 8.914], [6.514, 10.289, 7.964], [2.2, 2.397, 10.186], [4.063, 9.189, 10.298], [5.514, 8.634, 9.737], [8.095, 8.822, 12.36], [1.763, 1.453, 13.059], [6.81, 8.898, 8.782], [7.918, 9.101, 14.002], [5.598, 1.404, 6.101], [8.32, 9.004, 9.385], [6.651, 0.181, 6.366], [6.735, 7.722, 7.672], [9.37, 0.597, 8.118], [4.473, 10.304, 11.405], [8.494, 4.187, 7.811], [1.124, 5.967, 8.59], [9.398, 8.479, 7.165], [2.342, 7.92, 7.443], [1.857, 1.486, 7.076], [0.204, 4.771, 9.476], [3.586, 3.028, 10.745], [4.906, 4.38, 12.94], [5.791, 0.348, 12.212], [7.057, 4.287, 8.512], [0.156, 0.472, 15.939], [2.818, 5.676, 6.373], [5.484, 4.293, 8.856], [0.344, 2.132, 13.516], [4.62, 2.615, 6.599], [8.17, 0.663, 5.929], [8.886, 5.684, 7.395], [7.186, 10.368, 14.672], [9.574, 9.213, 11.952], [8.084, 1.216, 14.614], [1.88, 10.378, 6.844], [1.459, 6.775, 12.845], [1.237, 3.702, 10.137], [3.032, 6.994, 12.263], [4.791, 5.529, 8.062], [4.253, 4.33, 11.474], [9.979, 5.995, 15.47], [1.972, 9.331, 8.078], [1.638, 6.504, 7.123], [9.944, 5.591, 10.579], [7.158, 10.143, 11.71], [1.452, 10.103, 15.364], [9.27, 1.555, 6.794], [6.573, 7.714, 6.052], [3.076, 8.079, 10.988], [0.367, 1.914, 6.518], [4.869, 4.063, 5.867], [5.81, 1.955, 12.261], [4.868, 2.918, 8.201], [9.285, 6.987, 6.513], [3.149, 9.836, 9.07], [1.764, 10.489, 13.784], [9.59, 3.572, 8.839], [6.321, 9.27, 5.58], [8.649, 5.05, 15.103], [9.541, 9.507, 8.421], [1.669, 1.392, 11.378], [3.066, 2.214, 6.279], [3.975, 7.425, 13.437], [0.346, 6.641, 6.121], [4.847, 2.436, 19.413], [8.405, 2.392, 19.488], [8.446, 1.304, 17.744], [3.172, 0.721, 21.989], [8.124, 9.225, 18.516], [8.422, 9.813, 21.51], [4.809, 7.515, 19.443], [6.67, 7.408, 23.523], [9.743, 2.315, 15.238], [6.635, 10.0, 16.122], [1.424, 0.389, 18.289], [6.678, 0.048, 18.006], [10.171, 5.968, 22.0], [3.168, 4.594, 23.474], [8.425, 3.304, 23.096], [5.035, 6.29, 17.804], [4.923, 8.556, 23.094], [3.486, 1.007, 19.896], [1.423, 7.085, 21.708], [4.92, 1.839, 21.703], [4.922, 7.087, 21.705], [3.169, 9.845, 23.457], [8.47, 3.983, 16.42], [8.567, 7.453, 19.352], [7.227, 5.763, 15.267], [2.903, 8.528, 18.889], [10.485, 8.504, 18.787], [10.162, 6.269, 19.928], [10.17, 7.407, 23.523], [3.172, 5.968, 22.0], [3.242, 6.268, 19.923], [10.073, 10.422, 18.194], [5.244, 9.229, 18.522], [6.66, 1.155, 19.871], [6.671, 5.971, 21.997], [3.295, 10.401, 18.186], [10.175, 2.154, 23.516], [2.873, 10.226, 16.151], [8.422, 8.558, 23.095], [0.42, 3.422, 16.403], [8.427, 4.563, 21.517], [1.426, 1.838, 21.698], [1.417, 9.81, 21.51], [6.689, 3.585, 18.743], [6.674, 9.85, 23.466], [4.949, 1.258, 17.794], [4.927, 9.811, 21.511], [10.176, 4.597, 23.474], [1.44, 7.215, 19.413], [3.172, 2.151, 23.523], [3.552, 3.654, 18.605], [9.08, 4.009, 13.97], [4.917, 4.561, 21.517], [4.921, 3.304, 23.098], [9.796, 3.661, 19.072], [6.672, 4.597, 23.468], [3.476, 5.066, 17.263], [6.669, 4.959, 17.211], [10.196, 4.819, 17.616], [1.464, 5.885, 17.889], [8.42, 7.087, 21.706], [10.174, 0.719, 21.99], [6.672, 2.157, 23.519], [1.422, 8.554, 23.094], [6.672, 0.722, 21.991], [3.174, 7.405, 23.526], [10.171, 9.848, 23.465], [8.423, 1.838, 21.703], [6.677, 6.854, 19.912], [5.05, 4.186, 16.295], [1.424, 3.303, 23.096], [1.422, 4.559, 21.515], [5.718, 10.492, 13.835], [4.394, 9.027, 14.928], [8.409, 6.107, 17.896], [3.023, 2.336, 13.504], [9.811, 0.915, 19.887], [0.992, 8.544, 15.474], [2.638, 5.598, 15.508], [7.71, 5.693, 10.791], [6.01, 6.477, 13.524], [9.263, 0.906, 12.142], [0.243, 4.444, 12.445], [1.256, 6.748, 14.835], [0.297, 7.726, 10.999], [4.962, 2.693, 14.039], [7.453, 7.414, 12.035]]}, "structure_after_r2SCAN": {"cell_angstrom": [10.5, 10.5, 29.0], "elements": "O O Si O O O O O O Si Si O Si Si Si O O O Si O O O Si O O O Si Si O O Si O O O Si O Si O O Si O O O O O Si O Si O Si Si O O Si Si Si O O O O O Si O O O O Si Si O O O O Hf Hf O Hf O O Hf O Hf O O Hf Hf O Hf O Hf O O O O O O Hf O O O O O Hf O Hf O O Hf Hf O O Hf O O O O O O O O O Hf O O O O Hf O O Hf Hf Hf O O Hf O Hf Hf O O O O O Hf O O Na O O O O O Na Na Na Na Sn Na Sn O", "tags": "100001000111110101000100000111101001000111011101100111001001000100101010111212121111222121222211111122111121212122212122121122121111222222221122111111111111111", "positions_angstrom": [[5.528, 4.602, 10.424], [2.27, 1.735, 8.664], [4.449, 5.534, 6.467], [8.019, 7.15, 5.474], [8.524, 3.012, 6.698], [3.257, 5.706, 11.221], [5.318, 6.712, 5.726], [0.569, 9.319, 8.914], [6.514, 10.289, 7.964], [2.221, 2.385, 10.166], [4.083, 9.272, 10.292], [5.498, 8.675, 9.725], [8.127, 8.928, 11.999], [1.822, 1.205, 12.966], [6.81, 8.898, 8.782], [7.914, 8.935, 13.654], [5.598, 1.404, 6.101], [8.314, 9.013, 9.357], [6.651, 0.181, 6.366], [6.735, 7.722, 7.672], [9.37, 0.597, 8.118], [4.506, 10.499, 11.284], [8.494, 4.187, 7.811], [1.124, 5.967, 8.59], [9.398, 8.479, 7.165], [2.342, 7.92, 7.443], [1.857, 1.486, 7.076], [0.216, 4.764, 9.474], [3.574, 3.075, 10.743], [4.709, 4.465, 12.901], [5.804, 0.458, 12.155], [7.057, 4.287, 8.512], [0.178, 0.154, 15.662], [2.818, 5.676, 6.373], [5.484, 4.293, 8.856], [0.435, 1.923, 13.399], [4.62, 2.615, 6.599], [8.17, 0.663, 5.929], [8.886, 5.684, 7.395], [7.221, 10.156, 14.426], [9.602, 9.39, 11.676], [8.103, 0.998, 14.441], [1.88, 10.378, 6.844], [1.537, 6.719, 12.801], [1.218, 3.663, 10.148], [3.082, 7.024, 12.216], [4.791, 5.529, 8.062], [4.212, 4.428, 11.381], [9.999, 5.665, 15.208], [1.972, 9.331, 8.078], [1.638, 6.504, 7.123], [9.978, 5.578, 10.592], [7.176, 10.348, 11.552], [1.479, 9.776, 15.113], [9.27, 1.555, 6.794], [6.573, 7.714, 6.052], [3.105, 8.223, 11.068], [0.367, 1.914, 6.518], [4.869, 4.063, 5.867], [5.83, 2.064, 12.434], [4.868, 2.918, 8.201], [9.285, 6.987, 6.513], [3.149, 9.836, 9.07], [1.751, 10.176, 13.534], [9.59, 3.572, 8.839], [6.321, 9.27, 5.58], [8.689, 4.713, 14.802], [9.541, 9.507, 8.421], [1.791, 1.304, 11.307], [3.066, 2.214, 6.279], [4.086, 7.31, 13.383], [0.346, 6.641, 6.121], [4.868, 1.943, 19.056], [8.418, 1.887, 19.15], [8.439, 0.848, 17.379], [3.161, 0.103, 21.564], [8.113, 8.724, 18.145], [8.41, 9.195, 21.085], [4.811, 7.018, 19.075], [6.659, 6.79, 23.098], [9.797, 2.016, 15.08], [6.691, 9.552, 15.797], [1.414, -0.254, 17.946], [6.678, -0.444, 17.674], [10.16, 5.35, 21.575], [3.156, 3.976, 23.049], [8.414, 2.686, 22.671], [5.036, 5.75, 17.41], [4.912, 7.938, 22.669], [3.454, 0.544, 19.496], [1.412, 6.467, 21.283], [4.909, 1.221, 21.278], [4.911, 6.469, 21.28], [3.158, 9.227, 23.032], [8.529, 3.615, 16.105], [8.543, 7.001, 19.052], [7.244, 5.391, 14.957], [2.942, 8.05, 18.631], [10.424, 8.018, 18.511], [10.159, 5.715, 19.47], [10.159, 6.789, 23.098], [3.161, 5.35, 21.575], [3.233, 5.677, 19.405], [10.053, 9.921, 17.783], [5.24, 8.687, 18.066], [6.648, 0.664, 19.486], [6.66, 5.353, 21.572], [3.31, 9.915, 17.849], [10.164, 1.536, 23.092], [2.925, 9.927, 15.826], [8.411, 7.94, 22.67], [0.506, 3.117, 16.212], [8.416, 3.945, 21.092], [1.415, 1.22, 21.273], [1.406, 9.192, 21.085], [6.68, 3.12, 18.36], [6.663, 9.232, 23.041], [4.973, 0.774, 17.441], [4.916, 9.193, 21.086], [10.165, 3.979, 23.049], [1.42, 6.849, 19.126], [3.161, 1.533, 23.098], [3.568, 3.111, 18.149], [9.11, 3.693, 13.66], [4.906, 3.943, 21.092], [4.91, 2.686, 22.673], [9.798, 3.149, 18.741], [6.661, 3.979, 23.043], [3.305, 4.706, 17.137], [6.679, 4.523, 16.888], [10.143, 4.457, 17.417], [1.429, 5.596, 17.492], [8.409, 6.469, 21.281], [10.162, 0.101, 21.565], [6.66, 1.539, 23.094], [1.411, 7.936, 22.669], [6.66, 0.104, 21.566], [3.163, 6.787, 23.101], [10.16, 9.23, 23.04], [8.412, 1.22, 21.278], [6.655, 6.34, 19.526], [5.098, 3.573, 15.785], [1.413, 2.685, 22.671], [1.411, 3.941, 21.09], [5.729, 10.407, 13.694], [4.581, 8.864, 14.823], [8.325, 5.657, 17.577], [3.074, 1.993, 13.624], [9.813, 0.389, 19.478], [0.986, 8.232, 15.364], [2.71, 5.169, 15.246], [7.759, 5.669, 10.636], [6.259, 6.69, 13.329], [9.242, 1.076, 11.931], [0.341, 4.322, 12.353], [1.332, 6.425, 14.765], [0.322, 7.725, 11.028], [4.806, 2.835, 13.971], [7.461, 7.561, 11.556]]}, "run_times": ["melt and quench of 2 cells with the learned potential PET-MAD, 64 runs (159 atoms): 3,221 to 5,228 s each on 4 vCPUs (AMD EPYC, Intel Xeon).", "r²SCAN relaxation, 124 runs (159 atoms): 97 to 925 s each on 16 vCPUs (AMD EPYC, Intel Xeon).", "HSE06 single point, 4 runs (159 atoms): 355 to 766 s each on 16 vCPUs (AMD EPYC, Intel Xeon)."]}